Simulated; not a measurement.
{"step": "CH3C(CH)CH2* → CH3C(CH)CH* + H*", "face": "θ-CuAl₂(101)", "about": "Part of a network of reactions for the thermal atomic layer deposition of CuAl2 on itself. The slab was cut from the crystal at rev-vdW-DF2's lattice (a = 6.044, c = 4.870 Å), and is 6.3 Å thick, with its lowest 42% of atoms held and Al and Cu outermost. In rev-vdW-DF2 its surface energy is 20% above that of the lowest face that was tried, (001), at chemical potentials midway between those of the film's equilibria with its two neighbouring solids. In rev-vdW-DF2's tests of this slab with Cl, CO and an adatom, a finer k-mesh than the energies' moved an energy of adsorption by up to 0.03 eV (2.5%), a wider cell (where the site was the same) by 0.01 eV (1.1%), and more held layers by 0.11 eV (10.4%), where the percentages are of those energies' mean size. By rev-vdW-DF2's static energies this ending would take up more Al even at the film's Al-poor limit, so a lone fragment here binds to a face that would probably be partly covered. The film is taken to be this form of the crystal, though it may grow in another, or be amorphous.", "method": "Plane-wave PAW DFT in our DFT code. rev-vdW-DF2 made the structures and vibrations, from starts that learned potentials proposed, and r²SCAN+rVV10, optB88-vdW and RPBE are single points on those structures. optB88-vdW is close kin to rev-vdW-DF2, so their agreement shows little, and RPBE has no dispersion, so it binds large fragments too weakly. A star marks what is adsorbed. Each fragment is alone in its cell on a clean face, where a film that grows is crowded and rough. Energies are electronic, with no zero-point energy unless they say so. The slab is Al48Cu24, with its lowest 30 atoms held, in a cell of 1.41 nm² by 22.5 Å, with a dipole correction. Its k-mesh is 2×2 shifted for structures and 3×3 shifted for energies, which are extrapolated from a Gaussian smearing of 0.2 eV. Each energy had a search for lower electronic states. rev-vdW-DF2's also tested for a magnet, and the other methods have spin only where it found one. Wavenumbers are with the slab held still, so by the reduced mass the stretch of a bond to one of its atoms is too low, by up to about half where that atom is much the lighter. Reactants and products are each at their lowest found, and apart, from runs that aren't among those timed here. Atoms count as bonded within 1.22 times the sum of their covalent radii plus 0.1 Å, and hollows of different stacking aren't told apart.", "search": "The learned potential PET-MAD began 18 scans and 40 guesses with the bonds half made, and refined the lowest, which it also tried at 24 other places. Another learned potential climbed from 32 copies of the lowest tops. DFT tried 4 of the lowest paths, and a lower one may exist. Moves between sites and conformers are taken to be faster than the step. One calculator jumped between all these structures, which is the likely cause of any warning on its trajectory's energy.", "known_errors": ["Against 15 barriers of small molecules on Ru, Rh, Ir and NiAl, derived from measurements (three are those of functionals that match molecular beams, one of them RPBE), the mean absolute error was 0.41 eV (46% of the mean size) in rev-vdW-DF2, 0.50 (55%) in r²SCAN+rVV10, 0.35 (39%) in optB88-vdW and 0.16 (18%) in RPBE. On average rev-vdW-DF2 put the 7 from the gas 0.56 eV (77%) too low, the 5 splittings on the surface 0.29 eV (31%) too low and the 3 recombinations 0.28 eV (22%) too high. In rev-vdW-DF2, 29 differences between them of over 0.2 eV (0.87 on average) were 58% off, and 86% had the right sign. So rev-vdW-DF2 missed our pass mark (0.2 eV and 25%, with differences under 50% off and 85% right in sign). RPBE met it. Trends between faces are barely tested. No measured case had a halogen, a precursor or a large ligand, or was on Mo or a silicide.", "A random 162 steps were searched again on PET-MAD alone, about three times as hard and from another seed. In rev-vdW-DF2 its top was over 0.1 eV lower (about 14% of a typical barrier) in 24, and that much higher in 11. Only 10 of the lower ones were converged saddles that lead to the products, and those were at most 0.5 eV lower.", "As a test of the program alone, VASP made r²SCAN+rVV10 single points on the same structures for 1099 steps of smaller fragments without spin. Its barriers differed from our DFT code's by a mean 0.004 eV (0.6% of their mean size), and by at most 0.03."], "outcome": "The top is a saddle that was converged on DFT's forces, with a negative curvature along its mode. DFT relaxations from its two sides gave the structures before and after it. Those could stop at 0.05 eV/Å, so either may be a shelf and no true minimum.", "top_above_the_reactants_eV": {"rev-vdW-DF2": 1.3, "r²SCAN+rVV10": 1.32, "optB88-vdW": 1.33, "RPBE": 1.33, "range": "0.03 eV, 2% of their mean size (0.03 eV without RPBE)"}, "reaction_energy_eV": {"rev-vdW-DF2": 0.31, "r²SCAN+rVV10": 0.23, "optB88-vdW": 0.3, "RPBE": 0.31, "range": "0.08 eV, 28% of their mean size (0.08 eV without RPBE)", "signs": "agree"}, "rates": {"about": "By transition-state theory, at kT/h over the highest in free energy of the top and the two sides, with no tunnelling, diffusion or count of equivalent paths. Where two fragments meet, a constant is per site, and is to be multiplied by both coverages. The adsorbate's atoms vibrate harmonically on a rigid slab, with imaginary modes and those under 50 cm⁻¹ raised to that, which understates the entropy of what is loosely bound.", "°C": [200, 300, 400], "forward": {"rev-vdW-DF2_zero_point_change_to_the_top_eV": -0.19, "rev-vdW-DF2_prefactor_over_the_top_at_300_°C_per_s": "1.1e+13", "log10_rate_constant_per_s": {"rev-vdW-DF2": [1.2, 3.3, 4.8], "r²SCAN+rVV10": [1.0, 3.2, 4.7], "optB88-vdW": [0.9, 3.1, 4.6], "RPBE": [0.9, 3.1, 4.6], "range": [0.3, 0.2, 0.2], "range_without_RPBE": [0.3, 0.2, 0.2]}}, "backward": {"rev-vdW-DF2_zero_point_change_to_the_top_eV": -0.06, "rev-vdW-DF2_prefactor_over_the_top_at_300_°C_per_s": "8.6e+12", "log10_rate_constant_per_s": {"rev-vdW-DF2": [3.0, 4.8, 6.0], "r²SCAN+rVV10": [1.9, 3.9, 5.3], "optB88-vdW": [2.6, 4.5, 5.8], "RPBE": [2.7, 4.5, 5.8], "range": [1.1, 0.9, 0.7], "range_without_RPBE": [1.1, 0.9, 0.7]}}}, "in_rev-vdW-DF2": {"apart": {"CH3C(CH)CH2*": "C to 1 Al and 1 Cu; C to 1 Al", "CH3C(CH)CH*": "C to 2 Al; C to 1 Al and 1 Cu", "H*": "H to 1 Al and 1 Cu"}, "along_the_path": {"before": {"eV_against_the_top_on_the_structures_mesh": -1.27, "parting_C4–H6_Å": 1.1, "bonded": "C to 1 Al and 1 Cu; C to 1 Al"}, "top": {"eV_against_the_top_on_the_structures_mesh": 0.0, "parting_C4–H6_Å": 1.78, "bonded": "C to 1 Al and 1 Cu; C to 1 Al; H to 1 Al and 1 Cu"}, "after": {"eV_against_the_top_on_the_structures_mesh": -0.62, "parting_C4–H6_Å": 3.0, "bonded": "C to 1 Al and 1 Cu; C to 2 Al; H to 1 Al and 1 Cu"}}, "at_the_top": {"bonds_to_the_slab_Å": {"C1–Al(s)": [1.99], "C1–Cu(s)": [2.1], "C4–Al(s)": [1.97], "H6–Cu(s)": [1.76], "H6–Al(s)": [1.91]}, "own_bonds_Å": {"C1–C3": 1.43, "C3–C4": 1.42, "C3–C7": 1.51}, "bader_charge_e": -1.83, "bader_charges_e": {"C1": -0.81, "C3": 0.01, "C4": -0.73, "C7": 0.02}, "work_function_eV": {"clean": 4.6, "with_it": 4.36}, "d_band_centre_of_the_bonded_atoms_when_clean_eV": -3.3, "largest_move_of_a_slab_atom_Å": 1.06, "wavenumbers_cm-1": "819i 63 97 142 223 270 295 306 522 598 611 692 760 818 890 980 998 1009 1086 1177 1318 1333 1347 1426 1434 2907 2955 2980 2983 3025", "structure_Å": "C1 0.00 0.00 1.45; H2 0.76 0.47 2.10; C3 -0.63 -1.10 2.10; C4 -1.72 -1.86 1.59; H5 -2.16 -2.54 2.33; H6 -1.13 -3.31 0.75; C7 -0.02 -1.56 3.40; H8 0.88 -2.16 3.19; H9 -0.71 -2.18 3.99; H10 0.30 -0.71 4.02; Cu(s) 1.01 -0.68 -0.26; Al(s) -0.66 1.25 0.05; Al(s) -2.82 -1.54 -0.01; Al(s) 0.01 -2.97 -0.75; Cu(s) -1.91 -4.52 -0.28"}}, "doubts": ["Some of these results are doubtful; see the notes after them."], "notes_on_the_results": {"doubts": ["CH3C(CH)CH* moves an atom of the slab by 1.08 Å, so it doesn't simply lie on the face as that was cut.", "The top moves an atom of the slab by 1.06 Å, so it doesn't simply lie on the face as that was cut."]}, "run_times": ["a search for a fragment's poses with the learned potential PET-MAD (82 atoms): 549 s on 16 vCPUs (AMD EPYC).", "a search for a step's saddles with the learned potential PET-MAD (82 atoms): 1,107 s on 16 vCPUs (AMD EPYC).", "rev-vdW-DF2 search for a saddle and its ends in our DFT code, with the learned potential PET-MAD choosing the steps, 2 runs (82 atoms): 259 to 754 s each on 16 vCPUs (AMD EPYC).", "rev-vdW-DF2 relaxation of a slab in our DFT code (72 atoms): 53 s on 16 vCPUs (Intel Xeon).", "rev-vdW-DF2 single point on a slab in our DFT code, with a search for lower electronic states, 3 runs (72 to 82 atoms): 18 to 287 s each on 16 vCPUs (AMD EPYC, Intel Xeon).", "r²SCAN+rVV10 single point on a slab in our DFT code, with a search for lower electronic states, 2 runs (72 to 82 atoms): 108 to 152 s each on 16 vCPUs (AMD EPYC, Intel Xeon).", "optB88-vdW single point on a slab in our DFT code, with a search for lower electronic states, 2 runs (72 to 82 atoms): 28 to 55 s each on 16 vCPUs (AMD EPYC, Intel Xeon).", "RPBE single point on a slab in our DFT code, with a search for lower electronic states, 2 runs (72 to 82 atoms): 21 to 33 s each on 16 vCPUs (AMD EPYC).", "searches for saddles and their ends with a learned potential, and not DFT (82 atoms): 25 s on one shared H100.", "rev-vdW-DF2 force constants of an adsorbate by finite differences in our DFT code, 2 runs (82 atoms): 566 to 832 s each on 16 vCPUs (Intel Xeon)."]}